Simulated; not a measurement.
{"formula": "CsYInTe3", "space_group": "P2_1/m", "property": "electric field gradients and quadrupole couplings", "method": {"name": "r²SCAN+rVV10", "program": "dft", "known_error": "In our tests on 74 crystals, 83 quadrupole couplings of various elements lay typically 10% from the measured ones, and within 25% four times in five, though small ones can be far off."}, "notes": ["The gradients are for atoms at rest. Vzz is the tensor's principal value of largest size. A coupling is the size of eQVzz/h, for the isotope's tabulated quadrupole moment Q (Stone, IAEA, INDC(NDS)-0833, 2021). A site's number counts its element's sites in the structure's order.", "Spin–orbit coupling is left out, which can move the gradients at and beside In and Te. In our tests it moved some heavy elements' by next to nothing, and Bi's in Bi₂Se₃ by over half."], "caution": "Some of these results are doubtful; see the notes after them.", "structure": {"cell": {"a": 10.426, "b": 4.333, "c": 10.677, "beta": 106.94}, "sites": [["Cs", "2e", 0.1823, 0.25, 0.2229], ["Y", "2e", 0.6434, 0.25, 0.1487], ["In", "2e", 0.1154, 0.25, 0.5667], ["Te", "2e", 0.1386, 0.25, 0.84], ["Te", "2e", 0.5598, 0.25, 0.8505], ["Te", "2e", 0.7007, 0.25, 0.4514]], "relaxed_in": "r²SCAN+rVV10", "starting_structure": "a calculated one from the Alexandria database"}, "values": {"sites": {"Cs": {"Vzz_1e21_V_per_m2": -5.06, "asymmetry": 0.31, "isotope": "133Cs", "quadrupole_coupling_size_MHz": 0.42, "highest_NQR_line_MHz": 0.089}, "Y": {"Vzz_1e21_V_per_m2": -1.37, "asymmetry": 0.52}, "In": {"Vzz_1e21_V_per_m2": 0.64, "asymmetry": 0.88, "Vzz_axis": "along b", "isotope": "115In", "quadrupole_coupling_size_MHz": 12.0, "highest_NQR_line_MHz": 1.86}, "Te1": {"Vzz_1e21_V_per_m2": 28.5, "asymmetry": 0.14}, "Te2": {"Vzz_1e21_V_per_m2": 5.64, "asymmetry": 0.38}, "Te3": {"Vzz_1e21_V_per_m2": -25.9, "asymmetry": 0.82}}}, "ground_state": {"method": "r²SCAN+rVV10", "program": "dft", "energy_above_hull_meV_per_atom": 67, "magnetic_order": "none"}, "notes_on_the_results": {"notes": ["At In, a coarser mesh of k-points changes the gradient by 9%.", "By Löwdin's projections, In's p orbital along the axis of Vzz holds 0.58 electrons, and the two across it 0.59 each on average. These counts move charge from anions to cations, so they compare only between sites with like neighbours, and to about 0.03 electron. In our tests an imbalance of under 0.2 electron followed the gradient poorly.", "At Cs, Y, Te1, Te2 and Te3, a coarser mesh of k-points may change the gradient by up to a quarter, or by 0.04 × 10²¹ V/m² where it is small.", "Where the asymmetry is near 1, Vzz's sign and axis say little."]}, "run_times": {"this_property": ["r²SCAN+rVV10 single point with electric field gradients, 2 runs (12 atoms): 24 s (192 k-points) and 49 s (400 k-points) on 16 vCPUs (Intel Xeon).", "r²SCAN+rVV10 single point (12 atoms, 192 k-points): 31 s on 16 vCPUs (Intel Xeon).", "Together these used 28 vCPU-minutes."]}}